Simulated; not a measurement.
{"formula": "CsLiHgTe2", "space_group": "I-4m2", "property": "point defect", "of": {"defect": "Cs on Hg's site"}, "method": {"name": "r²SCAN+rVV10 supercell at one k-point, searched from several starting structures in PBEsol, corrected for its size, and set against HSE06's band edges", "program": "VASP 6.6.1, with our DFT code for the band edges and the permittivity, and pydefect 0.10.1 for the correction"}, "notes": ["Charges from +3 to −1 were calculated, in a supercell of 50 atoms whose images lie 10.7 Å apart. There, at one mean-value k-point, away from Γ, VASP relaxed 17 defect structures with PBEsol, and then, with r²SCAN+rVV10, the best at each charge that the defect held. A relaxation stops, often at its first step in the second functional, once it is predicted to gain under 4 meV more in the first or 8 meV in the second, and that gain is counted. One that runs out of steps may have up to 50 meV left. The size correction (after Kumagai and Oba) uses a static permittivity of 10.1 to 13.8 by axis.", "This Cs has no valence electron left to give once the defect's charge is −1, so at +1 the further holes are on the host's atoms. Only the nearest neighbours are listed, so longer bonds may be left out.", "The remaining notes are on the crystal's structure and ground state.", "Without spin–orbit coupling, a narrow gap in r²SCAN+rVV10 of a compound of Sb, Te, Hg or Tl can be too wide as well as too narrow.", "With spin–orbit coupling a gap in r²SCAN+rVV10 is usually too narrow, so it needn't be nearer the real one than the gap without."], "caution": "Some of these results are doubtful; see the notes after them.", "structure": {"cell": {"a": 4.621, "c": 15.528}, "sites": [["Cs", "2a", 0, 0, 0], ["Li", "2c", 0, 0.5, 0.25], ["Hg", "2d", 0, 0.5, 0.75], ["Te", "4e", 0, 0, 0.3593]], "relaxed_in": "r²SCAN+rVV10", "starting_structure": "a guess, made by putting other elements into another crystal's structure, and relaxing or resizing it with learned potentials"}, "values": {"stable_charges": null, "transition_levels": null, "formation_energy_with_fermi_level_at_valence_band_top_eV": null, "formation_energy_with_fermi_level_in_mid_gap_eV": null}, "ground_state": {"method": "r²SCAN+rVV10", "program": "our DFT code", "energy_above_hull_meV_per_atom": 0, "magnetic_order": "none"}, "notes_on_the_results": {"notes": ["The band edges are HSE06's, by our DFT code, 1.5 eV apart. Aligned by the mean electrostatic potential, HSE06's valence-band top lies 0.23 eV below r²SCAN+rVV10's, and its conduction-band bottom 0.17 eV above r²SCAN+rVV10's, whose gap is 1.10 eV with the supercell's settings. These values leave out spin–orbit coupling, which narrows the ground state's gap by 0.22 eV. Unless it is said below, a deep level stays put while those edges move, so its depth changes by that edge's shift.", "The defect's levels aren't settled, since at a charge of +3 the whole cell rearranged. Started from the same rearrangement, the perfect supercell gains nothing that matters in PBEsol, so the rearrangement is the defect's own, and reaches too far for this cell.", "The study goes on without counting those runs of the defect, so none of the numbers below is settled. As the Fermi level rises through the gap, the defect's charge goes from +1 to −1. (+1/−1) lies 0.80 eV above the valence-band top and 0.70 eV below the conduction-band bottom. It takes more than one electron at once (negative U), and there the charge 0 lies 0.17 eV higher. A missing state could only deepen the acceptor level.", "At a charge of −1, it has 4 Li at 3.33 to 3.88 Å, 4 Te at 3.42 to 3.55 Å, 1 Hg at 3.69 Å and 2 Cs at 4.04 to 4.50 Å, where Hg had 4 Te at 2.87 Å, 4 Li at 3.27 Å and 1 Cs at 4.52 Å, and lies 0.8 Å off the site, and one Te atom has moved 1.0 Å away from the defect's site. At a charge of +1, it has 4 Li at 3.39 to 4.24 Å, 4 Te at 3.41 to 3.80 Å, 1 Hg at 3.79 Å and 1 Cs at 4.30 Å, where Hg had 4 Te at 2.87 Å and 4 Li at 3.27 Å, and lies 1.5 Å off the site, and one Te atom has moved 1.9 Å away from the defect's site, and two Te have formed a bond of 2.72 Å.", "Formation energy, not settled: 2.21 eV with the Fermi level in mid-gap (1.46 eV at the valence-band top and 1.57 eV at the conduction-band bottom), under the conditions of growth that favour the defect most, with chemical potentials, counted from the elements at 0 K, of −1.77 eV for Cs and −0.36 eV for Hg, in equilibrium with solid Cs₂Te₂ from the Materials Project and solid CsLiTe (structure by analogy). Under the conditions that favour it least, it costs 0.96 eV more.", "At a charge of 0 the defect can capture an electron from the conduction-band bottom, which frees 0.87 eV. Its luminescence isn't settled, since its levels aren't, so these numbers are only for information. The atoms then move, by 9.1 amu^½ Å in mass-weighted distance, and give 0.39 eV to phonons, so the emission peaks at 0.47 eV. Of that relaxation, 0.11 eV is the correction for the cell's size, mostly for the ions' polarisation beyond it. The motion and its forces are only those within the cell. By the forces that set off that motion, the phonons' mean energy is 14 meV, and so the Huang–Rhys factor is 29. That makes the band 0.17 eV wide at half its height in the cold, and 0.34 eV at 300 K. The two states' parabolas cross 0.14 eV up, which is the classical barrier to capture without light. Any error in HSE06's gap passes into these energies. This capture is at the level (0/−1), 0.63 eV above the valence-band top and 0.87 eV below the conduction-band bottom. That isn't among the levels above, since the state at a charge of 0 misses being stable by 0.17 eV where it comes nearest. In that state, with one unpaired electron and 60% of the atoms' spin on two Te, it has 4 Li at 3.35 to 4.00 Å, 4 Te at 3.38 to 3.64 Å, 1 Hg at 3.65 Å and 1 Cs at 4.01 Å, where Hg had 4 Te at 2.87 Å and 4 Li at 3.27 Å, and lies 1.0 Å off the site, and one Te atom has moved 1.2 Å away from the defect's site, and two Te have formed a bond of 3.22 Å.", "At a charge of +3 at least one starting structure didn't settle, or rearranged the whole cell, and is left out. Not every starting structure settled in the search for a distortion that traps an electron at a charge of +1, so a lower state at a charge of 0 may have been missed.", "These further numbers aren't settled. Another state at a charge of +3 isn't counted, since the whole cell rearranged. If it is counted, then by r²SCAN+rVV10's own states, at +3, +2, +1, 0 and −1, the uncounted state at a charge of +3 misses being stable by 0.04 eV. At a charge of 0 the search for a trapped electron found one that is bound by 0.32 eV, but its level reached the gap's other edge, where this method can't follow it. The distortion that traps the electron costs 0.67 eV, so that its light would peak at 0.51 eV.", "The remaining notes are on the crystal's structure and ground state.", "Learned potentials relaxed some other structures of this formula and put them higher, and DFT didn't calculate them, so one may still be lower."], "on_the_method": {"known_error": "This sort of defect wasn't checked systematically, but donors' levels deeper than 0.1 eV were 0.4 eV from measured ones on average, and anion vacancies' 0.6 eV; formation energies were 0.5 eV off for Schottky and Frenkel pairs, nearly all in halides, and a like calculation of neutral oxygen vacancies was 0.8 eV off."}}, "run_times": {"this_property": ["Our DFT code, r²SCAN single point, 2 runs (5 atoms): 5 s (75 k-points) and 7 s (243 k-points) on 4 vCPUs (Intel Xeon).", "Our DFT code, r²SCAN single point with band energies, 3 runs (5 atoms): from 9 s (75 k-points, bands at 3 k-points) to 16 s (75 k-points, bands at 54 k-points) on 4 vCPUs (Intel Xeon), summing to 36 s.", "Our DFT code, HSE06 single point (5 atoms, 147 k-points): 51 s on 16 vCPUs (Intel Xeon).", "Our DFT code, r²SCAN DFPT Γ-point phonons, permittivity and Born charges with their ground state (5 atoms, 147 k-points, 588-point k-mesh for the density and further k-points of its own for the field's response): 61 s on 16 vCPUs (Intel Xeon).", "pydefect, finite-size charge corrections, 31 runs: 2 to 5 s each on 4 vCPUs, summing to 86 s.", "Its runs, timed or not, include those on the perfect crystal, and any on an element, but not those behind its hull of competing phases."]}}